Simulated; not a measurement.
{"formula": "BaLa4S5", "space_group": "C2/m", "property": "Bader charges", "method": {"name": "r²SCAN+rVV10, with Bader's analysis of the density", "program": "our DFT code", "known_error": "In our tests on over 100 crystals, our DFT code's and VASP's mean charges of an element differed by 0.01 e in the median, and by about 0.3 e at most, in perchlorates, where our DFT code's match a calculation with all the electrons."}, "notes": ["Sites are numbered by element in the order of the structure's list, and are given only where an element's atoms differ by 0.05 e or more.", "A Bader charge is not an oxidation state: in a salt it's usually smaller, and in an alloy it also counts how the atoms share the space.", "Our own script averages the atoms' charges, and gives any maximum of the density on a bond between two like atoms of a non-metal or metalloid to those atoms.", "Electrons between the atoms, as in an electride, count as an atom's unless the density has a maximum there."], "values": {"mean_charges_e": {"Ba": 1.27, "La": 1.62, "S": -1.55}, "charges_of_unlike_sites_e": {"S1": -1.61, "S2": -1.55, "S3": -1.51}, "mean_basin_volumes_Å3": {"Ba": 25.8, "La": 22.9, "S": 29.2}}, "structure": {"cell": {"a": 13.989, "b": 4.2, "c": 10.322, "beta": 119.55}, "sites": [["Ba", "2a", 0, 0, 0], ["La", "4i", 0.1999, 0, 0.7911], ["La", "4i", 0.4033, 0, 0.5993], ["S", "2c", 0, 0, 0.5], ["S", "4i", 0.2027, 0, 0.3107], ["S", "4i", 0.39, 0, 0.1041]], "relaxed_in": "r²SCAN+rVV10", "starting_structure": "a calculated one from the Alexandria database"}, "ground_state": {"method": "r²SCAN+rVV10", "program": "our DFT code", "energy_above_hull_meV_per_atom": 27, "magnetic_order": "none"}, "run_times": {"this_property": ["Our DFT code, r²SCAN+rVV10 single point with Bader charges (10 atoms, 400 k-points): 16 s on 16 vCPUs (AMD EPYC)."]}}